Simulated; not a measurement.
{"formula": "FeIr3", "space_group": "Pm-3m", "property": "core-level shift in X-ray photoemission", "of": {"line": "Ir 4f", "reference": "iridium, in space group 225"}, "method": {"name": "r²SCAN without spin–orbit coupling, with a core electron lifted to the Fermi level on one atom in a supercell of 32 atoms, and the valence electrons relaxed (ΔSCF). Our own script subtracts the reference crystal's result", "program": "VASP 6.6.1", "known_error": "Our only tests on magnets were ten lines of Fe, Co, Ni, NiO, Co₃Sn₂S₂, CuBi₂O₄ and VN (to which r²SCAN gives moments), of which divalent Cu's lay 1.5 eV below the measured one, and the others from 0.7 below to 0.4 above, while in ionic oxides without moments most lines were about 1 eV too high."}, "notes": ["A positive shift is a higher binding energy than the reference's. The initial-state part is from the level's depth in the ground state, and the screening part is positive where the hole is screened less well than in the reference. Satellites, vibrations and surfaces are left out.", "The level's depth is from the crystal's own cell, and the screening part from two runs of the supercell with the same settings, with the hole and without. There the hole's atom is a species of its own, and the others may have softer PAW files.", "The reference was calculated at its measured structure.", "The remaining notes are on the crystal's structure and ground state.", "A real form can lie above another if it is made at high pressure or temperature. DFT can also misrank two forms, as r²SCAN puts rutile above anatase, and hcp Co above bcc.", "r²SCAN puts the magnetic metals Cr, Fe and Co too low in energy beside many of their compounds, so one that has been made can seem unstable, most of all where that element is among its competing phases.", "r²SCAN can give a metal moments that are too large, or that the real one lacks, and can choose the wrong order."], "caution": "Some of these results are doubtful; see the notes after them.", "values": {"binding_energy_shift_eV": null, "counted_from": "the Fermi level", "reference_counted_from": "the Fermi level"}, "structure": {"cell": {"a": 3.806}, "sites": [["Fe", "1a", 0, 0, 0], ["Ir", "3c", 0, 0.5, 0.5]], "relaxed_in": "r²SCAN", "starting_structure": "a calculated one from the Materials Project"}, "ground_state": {"method": "r²SCAN", "program": "our DFT code", "energy_above_hull_meV_per_atom": 31, "magnetic_order": "antiferromagnetic"}, "notes_on_the_results": {"notes": ["Without any hole, VASP's electrons ended with other moments, and so not in the crystal's own state. These numbers are that other state's, and aren't counted as this crystal's values.", "These are the figures that aren't counted. Ir: 60.59 eV, which is 0.21 lower than in iridium: −0.19 from the level's depth in the ground state, and −0.03 from the screening of the hole.", "The spins were started in the crystal's antiferromagnetic order. The reference, iridium, is calculated with no moments allowed, so any shift includes what the moments themselves do.", "The remaining notes are on the crystal's structure and ground state.", "Another structure of this formula, one from the Materials Project in space group I4/mmm, lies 16 meV per atom below the crystal.", "In its magnetic order, a distortion strains the crystal by up to 0.6%, which is averaged out in the structure that is given."]}, "run_times": {"this_property": ["VASP, r²SCAN ground state with its core levels, 2 runs: 13 s (1 atom, 24×24×24 k-mesh) and 7.7 min (8 atoms, 810 k-points, spin-polarised) on 16 vCPUs.", "VASP, r²SCAN ΔSCF core-level binding energy from a ground state and a core-hole run, 2 runs: 4.0 min (27 atoms, 4×4×4 k-mesh) and 18 min (32 atoms, 75 k-points, spin-polarised) on 16 vCPUs.", "Together these used 8.0 vCPU-hours.", "Its runs, timed or not, include those on its reference."]}}